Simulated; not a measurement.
{"property": "core-level binding energies and their shifts (XPS)", "surface": "amorphous InGaZnO₄ with 6.9 OH per nm²", "species": "SiMe3Cl (chlorotrimethylsilane), after a reaction on the surface. It is split into C3H9Si (bonded to the surface's O) and Cl (bonded to the surface's In). Within the adsorbate 1 Si–Cl bond opened. Within the slab 1 In–O and 2 Zn–O bonds opened and 1 Ga–O and 1 Zn–O bonds formed.", "structure_from": "r²SCAN+rVV10 in our DFT code relaxed it, after a search with a learned potential. That search was for the whole adsorbate and met this product on the way, so other products may lie lower, and the barrier to it wasn't calculated. In that functional it lies at -1.83 eV from the clean slab and the free adsorbate.", "series": ["Core levels of the products of the adsorption of trimethylsilyl compounds, Me3SiX, on amorphous InGaZnO₄ with 6.9 OH per nm², changing the group X", "Core levels of the products of the adsorption of the methylchlorosilanes on amorphous InGaZnO₄ with 6.9 OH per nm², changing the number of Cl", "Core levels of the products of the adsorption of SiMe3Cl on hydroxylated amorphous oxides, changing the oxide"], "slab": "The slab was cut from a glass that the learned potential PET-MAD-S 1.6 quenched from the melt, and that r²SCAN+rVV10 relaxed to zero stress. Its lower part is held, and carries three split water molecules. That potential placed the water, and annealed the slab, and r²SCAN+rVV10 then chose among several forms. Here its cell has 55 O, 12 Zn, 12 In, 12 Ga, 23 H, Si, 3 C and Cl in all, on 1.16 nm², which makes 0.86 of the added species per nm². This is one patch of 1.2 nm² of one glass, whose sites differ from each other and from other patches'. The clean face is metastable, as a rearranged form of a slab of 105 atoms lies about 0.4 eV lower in r²SCAN+rVV10.", "definition": "A binding energy is the energy that takes one electron out of that atom's core shell, with the other electrons relaxed and the nuclei held, as in the main line of an X-ray photoelectron spectrum (XPS). It counts from the clean face's vacuum level, with the substrate's own lines held where they are on the clean face, as spectra are aligned in practice. A measured spectrum counts from the sample's Fermi level, and so lies several eV lower, so it's the distances between the lines here, the substrate's included, that compare with one. A shift is this line less the other, so that a positive one is a higher binding energy. Its initial-state part is the change in the depth of the shell's Kohn–Sham level without a hole, and its final-state part is the rest, which is negative where the hole is better screened. Satellites, multiplets and vibrations are left out.", "method": "Plane-wave PAW DFT in VASP 6.6.1, in r²SCAN, HSE06 and PBEsol, all on that one structure, with a cutoff of 450 eV, real-space projectors, Gaussian smearing of 0.05 eV, the Γ point, and the Coulomb kernel cut off across the vacuum. The PAW files are O, Zn, In_d, Ga_d, H, Si_GW, C and Cl_GW. Each energy is the difference of two self-consistent total energies, with and without the hole (ΔSCF). The hole is spherical and has no spin, and the rest of the core is frozen. The runs have no spin. The electron leaves the slab. Our own classical correction turns the thin slab, with a hole in every cell, into a thick solid with one hole. It treats the hole as a charge in a layered dielectric (after Komsa and Pasquarello, Phys. Rev. Lett. 110, 095505, 2013), whose permittivity is the slab's own answer to a field in r²SCAN. With a hole the bands' fillings are held, with few or no empty bands, so VASP's warnings of too few bands and of their order are expected. The energy is minimised until a step gains under 3 meV, or for at most 16 steps (twice, if those still gain over 30), in PBEsol from the ground state's orbitals, and then in each other functional from the last one's. That aims at the state which grows out of the ground state, though where the hole pulls an empty level down, electrons can drift into it. Charges are Bader's, from critic2, and count the hole's own. They're only a rough guide to a shift, since a hole makes its atom's basin swell, and the border between two atoms of one element moves easily. So a species' gain of Bader electrons overstates what the hole draws from the slab, most of all where its atom is bonded to the surface. A bond here is a distance within about 0.4 Å of the sum of two covalent radii. For H that is 0.3 Å, so a line's fragment may be named without an H that bridges to the surface.", "scale": "The calculation gives only differences, so each functional is made to match one measured line of each element, which no shift depends on: Si 2p3/2 at 107.1 eV in SiH4 gas (our estimate from the 107.3 eV that Ozaki et al., 2016 give for Si 2p, which we take for the doublet's centre); Cl 2p3/2 at 207.39 eV in HCl gas (as given by Beach, 1985); C 1s at 290.84 eV in CH4 gas (as given by Wang and Chong, 2025); In 3d5/2 at 443.9 eV from the Fermi level in indium (as given by the X-Ray Data Booklet), with HSE06 made to match r²SCAN on InMe3 gas instead; O 1s at 539.9 eV in H2O gas (as given by Ozaki et al., 2016); Ga 2p3/2 at 1116.4 eV from the Fermi level in gallium (as given by the X-Ray Data Booklet), with HSE06 made to match r²SCAN on GaMe3 gas instead; Zn 2p3/2 at 1021.8 eV from the Fermi level in zinc (as given by the X-Ray Data Booklet), with HSE06 made to match r²SCAN on ZnMe2 gas instead. ", "known_errors": "Our lab check was on OH, water and small molecules on oxides, half of them on TiO₂. r²SCAN missed 14 measured shifts between two lines of one element in one sample by 0.30 eV on average, or 11% of their mean size (HSE06 by 0.31 eV and PBEsol by 0.29 eV), and by 1.1 at most, and had the right sign in 14 of the 14 of 0.2 eV or more. It missed 4 distances between lines of unlike elements by 0.34 eV on average, or 0.16% (HSE06 by 0.26 eV and PBEsol by 0.53 eV), and by 0.5 at most. That met our own marks. It had no case like this one, with such a species on this sort of substrate, so these values' errors may be larger. The scale of In, Ga and Zn is set in a metallic crystal, and carries over to other materials less well. On such scales r²SCAN's binding energies of gases were off from measurements by -0.1 to +0.1 eV for Sn, -1.2 to -0.3 eV for Ti, -1.1 to -0.3 eV for Cr, +0.3 to +0.4 eV for Fe and +0.2 to +0.9 eV for Co (at most 0.3%), and no other element was tested. A distance between such a line and another element's has that error too, and shifts between like compounds should be surer. On the molecules by which we chose the PAW files, r²SCAN's shifts differed on average from those of all-electron PySCF, whose whole core relaxes, by 0.18 eV for Si (7%; 6 molecules; 0.11 eV in the final-state part alone), 0.09 eV for Cl (3%; 7 molecules; 0.03 eV in the final-state part alone), 0.05 eV for C (1%; 10 molecules; 0.03 eV in the final-state part alone), 0.04 eV for In (2%; 3 molecules; 0.08 eV in the final-state part alone), 0.03 eV for O (2%; 8 molecules; 0.05 eV in the final-state part alone), 0.04 eV for Ga (2%; 4 molecules; 0.29 eV in the final-state part alone) and 0.14 eV for Zn (6%; 3 molecules; 0.29 eV in the final-state part alone). In tests on a few insulators and semiconductors, a line moved by 0.03 eV on average and 0.16 at most with the holes twice as far apart, at the same coverage (21 holes, in PBEsol); by 0.03 eV on average and 0.10 at most with a thicker slab (9 holes, in PBEsol); by 0.01 eV on average and 0.08 at most with a finer k-mesh (15 holes, in PBEsol); by 0.03 eV on average and 0.13 at most with a cutoff of 600 eV and exact projectors (9 holes, in r²SCAN). Between our thin slabs of one compound, the distance of the substrate's own lines from each other varies by up to about 0.4 eV (0.7 in SrTiO₃). No shift of a surface species from a free molecule was checked against measurements, and such a one also has the error of the face's vacuum level. The lines are for this coverage, and include the field of the species in the other cells. In three PBEsol tests outside metals, a quarter of the coverage moved a line by 0.14 to 0.37 eV, or 14 to 27% of the species' change to the vacuum level. A line also depends on its structure: bonds 0.02 Å shorter moved one molecule's Hf 4f by 0.22 eV.", "not_calculated": "The lines of 1 further sort of atom in or beside the species.", "substrate": {"about": "Its own lines are of a hole on one atom near the clean slab's middle, which is only 5 Å under its outermost atoms, moved by their initial-state shifts to the mean of that element's atoms there.", "binding_energy_eV": {"In 3d5/2": {"r²SCAN": 448.97, "HSE06": 449.05, "PBEsol": 448.82}, "Ga 2p3/2": {"r²SCAN": 1121.72, "HSE06": 1121.84, "PBEsol": 1121.49}, "Zn 2p3/2": {"r²SCAN": 1025.85, "HSE06": 1025.97, "PBEsol": 1025.75}, "O 1s": {"r²SCAN": 534.55, "HSE06": 534.54, "PBEsol": 534.64}}, "standard_deviation_of_those_atoms'_levels_in_r²SCAN_eV": {"In": 0.35, "Ga": 0.36, "Zn": 0.21, "O": 0.43}, "electronic_permittivity_in_the_slab's_middle_in_r²SCAN": 4.0, "change_of_the_vacuum_level_from_the_clean_face's_in_r²SCAN_eV": -0.08}, "lines": [{"line": "Si 2p3/2", "atom": "Si1", "which_is": "Si in C3H9Si, bonded to 3 C, and to O of the surface", "atoms_like_it_with_itself": 1, "bond_lengths_ang": {"C": [1.85, 1.86, 1.86], "surface O": [1.7]}, "height_over_the_clean_face's_outermost_heavy_atom_ang": 1.7, "binding_energy_eV": {"r²SCAN": 106.14, "HSE06": 106.21, "PBEsol": 106.06}, "shifts": [{"from": "free SiMe3Cl's Si bonded to 3 C and Cl", "eV": {"r²SCAN": -0.78, "HSE06": -0.74, "PBEsol": -0.84}, "initial-state_part_in_r²SCAN_eV": -0.01, "final-state_part_in_r²SCAN_eV": -0.77}], "in_r²SCAN": {"bader_charge_without_and_with_the_hole_e": [2.88, 2.18], "species'_gain_of_bader_electrons_with_the_hole": 0.22, "correction_for_the_hole's_images_already_included_eV": 3.2}}, {"line": "Cl 2p3/2", "atom": "Cl2", "which_is": "Cl, bonded to In of the surface", "atoms_like_it_with_itself": 1, "bond_lengths_ang": {"surface In": [2.44]}, "hydrogen_bonds": ["accepted from O, 2.13 Å from the H"], "height_over_the_clean_face's_outermost_heavy_atom_ang": 0.6, "binding_energy_eV": {"r²SCAN": 203.58, "HSE06": 203.61, "PBEsol": 203.54}, "shifts": [{"from": "free SiMe3Cl's Cl bonded to Si", "eV": {"r²SCAN": -1.74, "HSE06": -1.69, "PBEsol": -1.78}, "initial-state_part_in_r²SCAN_eV": -0.27, "final-state_part_in_r²SCAN_eV": -1.47}], "in_r²SCAN": {"bader_charge_without_and_with_the_hole_e": [-0.67, 0.06], "species'_gain_of_bader_electrons_with_the_hole": 0.23, "correction_for_the_hole's_images_already_included_eV": 2.95}}, {"line": "C 1s", "atom": "C3", "which_is": "C in C3H9Si, bonded to 3 H and Si", "atoms_like_it_with_itself": 3, "bond_lengths_ang": {"H": [1.09, 1.09, 1.09], "Si": [1.86]}, "height_over_the_clean_face's_outermost_heavy_atom_ang": 2.9, "binding_energy_eV": {"r²SCAN": 289.39, "HSE06": 289.47, "PBEsol": 289.4}, "shifts": [{"from": "free SiMe3Cl's C bonded to 3 H and Si", "eV": {"r²SCAN": -0.75, "HSE06": -0.7, "PBEsol": -0.8}, "initial-state_part_in_r²SCAN_eV": 0.04, "final-state_part_in_r²SCAN_eV": -0.79}], "in_r²SCAN": {"bader_charge_without_and_with_the_hole_e": [-0.72, -1.4], "species'_gain_of_bader_electrons_with_the_hole": 0.11, "range_of_the_like_atoms'_initial-state_shifts_from_this_one_eV": [-0.15, 0.04], "correction_for_the_hole's_images_already_included_eV": 3.34}}, {"line": "In 3d5/2", "atom": "In4", "which_is": "surface In bonded to 4 O, and to Cl of the species", "atoms_like_it_with_itself": 1, "bond_lengths_ang": {"O": [2.03, 2.12, 2.19, 2.2], "species Cl": [2.44]}, "height_over_the_clean_face's_outermost_heavy_atom_ang": -1.3, "binding_energy_eV": {"r²SCAN": 449.71, "HSE06": 449.8, "PBEsol": 449.54}, "shifts": [{"from": "the substrate's own line", "eV": {"r²SCAN": 0.73, "HSE06": 0.75, "PBEsol": 0.72}, "initial-state_part_in_r²SCAN_eV": 0.53, "final-state_part_in_r²SCAN_eV": 0.2}], "in_r²SCAN": {"bader_charge_without_and_with_the_hole_e": [1.9, 2.31], "correction_for_the_hole's_images_already_included_eV": 2.74}}, {"line": "O 1s", "atom": "O5", "which_is": "surface O bonded to H and Zn, and to Si of the species", "atoms_like_it_with_itself": 1, "bond_lengths_ang": {"H": [0.98], "Zn": [2.09], "species Si": [1.7]}, "hydrogen_bonds": ["donated to Cl, 2.13 Å from the H"], "height_over_the_clean_face's_outermost_heavy_atom_ang": 0.4, "binding_energy_eV": {"r²SCAN": 537.58, "HSE06": 537.59, "PBEsol": 537.51}, "shifts": [{"from": "the substrate's own line", "eV": {"r²SCAN": 3.03, "HSE06": 3.06, "PBEsol": 2.87}, "initial-state_part_in_r²SCAN_eV": 1.5, "final-state_part_in_r²SCAN_eV": 1.53}], "in_r²SCAN": {"bader_charge_without_and_with_the_hole_e": [-1.49, -0.93], "correction_for_the_hole's_images_already_included_eV": 3.02}}, {"line": "Ga 2p3/2", "atom": "Ga6", "which_is": "surface Ga bonded to 5 O", "atoms_like_it_with_itself": 1, "bond_lengths_ang": {"O": [1.85, 1.89, 1.96, 2.0, 2.07]}, "height_over_the_clean_face's_outermost_heavy_atom_ang": -4.4, "binding_energy_eV": {"r²SCAN": 1122.03, "HSE06": 1122.2, "PBEsol": 1121.8}, "shifts": [{"from": "the substrate's own line", "eV": {"r²SCAN": 0.31, "HSE06": 0.35, "PBEsol": 0.31}, "initial-state_part_in_r²SCAN_eV": 0.17, "final-state_part_in_r²SCAN_eV": 0.14}], "in_r²SCAN": {"bader_charge_without_and_with_the_hole_e": [1.92, 2.3], "correction_for_the_hole's_images_already_included_eV": 2.55}}, {"line": "Zn 2p3/2", "atom": "Zn7", "which_is": "surface Zn bonded to 4 O", "atoms_like_it_with_itself": 2, "bond_lengths_ang": {"O": [1.88, 1.96, 1.98, 2.0]}, "height_over_the_clean_face's_outermost_heavy_atom_ang": -2.6, "binding_energy_eV": {"r²SCAN": 1026.12, "HSE06": 1026.25, "PBEsol": 1026.01}, "shifts": [{"from": "the substrate's own line", "eV": {"r²SCAN": 0.27, "HSE06": 0.28, "PBEsol": 0.27}, "initial-state_part_in_r²SCAN_eV": 0.16, "final-state_part_in_r²SCAN_eV": 0.11}], "in_r²SCAN": {"bader_charge_without_and_with_the_hole_e": [1.29, 1.89], "correction_for_the_hole's_images_already_included_eV": 2.65}}], "agreement_of_the_functionals": {"shifts_whose_sign_they_agree_on": 7, "shifts_whose_sign_they_disagree_on": 0, "their_mean_span": "0.08 eV, or 7% of the shifts' mean size"}, "clean_face's_top_atoms'_binding_energies_in_r²SCAN_eV": ["O bonded to H, Ga and In, 2.7 Å deep: 535.99", "O bonded to H, Ga and In, 0.3 Å deep: 537.20", "Ga bonded to 4 O, 2.0 Å deep: 1121.90", "Ga bonded to 4 O, 2.5 Å deep: 1122.23", "Zn bonded to 4 O, 1.8 Å deep: 1026.25", "In bonded to 5 O, 1.4 Å deep: 449.67", "O bonded to H and Ga, 0.0 Å deep: 536.09", "O bonded to H and Ga, 0.4 Å deep: 536.46", "O bonded to H and 2 Zn, 1.8 Å deep: 536.45", "O bonded to H, In and Zn, 0.5 Å deep: 535.83", "Ga bonded to 5 O, 1.8 Å deep: 1122.26"], "structure": {"about": "In Å, with z along the outward normal. The atoms with lines are numbered, and the rest of the species and the slab's nearest atoms follow.", "cell_ang": [[10.829, 0.0, 0.0], [0.318, 10.751, 0.0], [0.0, 0.0, 26.0]], "atoms": ["Si1 0.00 0.00 0.00", "Cl2 -0.17 4.00 -1.03", "C3 0.80 1.18 1.19", "In4 0.04 5.39 -3.02", "O5 -0.60 0.94 -1.29", "Ga6 5.32 -0.57 -6.04", "Zn7 -0.08 2.08 -4.30", "H 1.60 1.75 0.72", "H 0.08 1.89 1.60", "H 1.23 0.63 2.03", "C 1.25 -1.16 -0.75", "H 2.14 -0.65 -1.12", "H 1.59 -1.88 0.00", "H 0.80 -1.73 -1.57", "C -1.43 -0.92 0.75", "H -1.98 -1.45 -0.03", "H -1.09 -1.63 1.50", "H -2.12 -0.22 1.23", "H -0.59 1.91 -1.14", "O 5.32 -2.43 -6.02", "O 0.01 3.95 -4.45", "O 4.07 0.54 -5.16", "O 6.95 0.19 -6.84", "O 0.97 0.58 -3.59", "O -1.96 1.48 -4.30", "O 4.45 -0.37 -7.82", "O 1.12 2.06 -5.91", "O 6.30 -0.31 -4.23", "Zn -2.16 0.47 -2.59", "O -0.57 7.17 -2.04", "O 2.15 5.95 -2.92", "H 1.21 0.59 -2.67", "O -0.57 6.71 -4.67", "O -2.53 -1.34 -2.40", "H -1.09 7.14 -1.23", "H 4.73 -1.12 -1.67", "H 2.35 6.65 -2.29", "H -0.07 -0.78 -4.05", "Ga 5.16 1.09 -3.78", "O -3.28 1.86 -1.82", "Zn 2.22 0.50 -5.09", "O -2.70 4.75 -3.73"]}, "run_times": ["the ground state of a slab in VASP, in PBEsol and then r²SCAN and then HSE06, with its answer to a field (119 atoms): 3,150 s on 16 vCPUs (AMD EPYC).", "a core hole of a slab in VASP, in PBEsol and then r²SCAN and then HSE06, 7 runs (119 atoms): 1,075 to 1,864 s each on 16 vCPUs (AMD EPYC)."]}